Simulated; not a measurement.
{"formula": "SrSn3S4", "space_group": "Pm", "property": "Mössbauer parameters", "of": {"nucleus": "119Sn"}, "method": {"name": "r²SCAN+rVV10", "program": "dft", "known_error": "In our tests its isomer shifts missed 27 measured ones by 0.12 mm/s on average, and its splittings were typically a quarter off, and too large for tin(II)."}, "notes": ["The parameters are for atoms at rest. Velocities are for the γ ray of 23.87 keV. The splitting has the sign of eQVzz, for the excited level's tabulated quadrupole moment Q of −132 mb (Stone, IAEA, INDC(NDS)-0833, 2021). A site's number counts its element's sites in the structure's order.", "The isomer shift is against CaSnO₃ or SnO₂, from the density at the nucleus by a straight line that is fitted to the measured shifts of 27 sites. How well it ranks similar crystals hasn't been tested.", "Spin–orbit coupling is left out, which can move the gradients at and beside Sn. In our tests it moved some heavy elements' by next to nothing, and Bi's in Bi₂Se₃ by over half.", "The remaining notes are on the crystal's structure and ground state.", "The gap in r²SCAN+rVV10 is typically 20 to 30% too narrow, by our tests."], "caution": "The crystal's structure or ground state is in some doubt; see the notes after the results.", "structure": {"cell": {"a": 6.173, "b": 4.136, "c": 8.288, "beta": 111.85}, "sites": [["Sr", "1a", 0, 0, 0], ["Sn", "1a", 0.4465, 0, 0.5066], ["Sn", "1b", 0.4094, 0.5, -0.0634], ["Sn", "1b", 0.8704, 0.5, 0.4354], ["S", "1a", 0.116, 0, 0.6371], ["S", "1a", 0.6066, 0, 0.1368], ["S", "1b", 0.1704, 0.5, 0.2889], ["S", "1b", 0.6764, 0.5, 0.776]], "relaxed_in": "r²SCAN+rVV10", "starting_structure": "a calculated one from the Alexandria database"}, "values": {"sites": {"Sn1": {"isomer_shift_mm_per_s": 3.65, "quadrupole_splitting_mm_per_s": 1.03, "Vzz_1e21_V_per_m2": -12.4, "asymmetry": 0.11, "Vzz_axis": "towards a neighbouring S"}, "Sn2": {"isomer_shift_mm_per_s": 2.92, "quadrupole_splitting_mm_per_s": 1.82, "Vzz_1e21_V_per_m2": -21.8, "asymmetry": 0.19, "Vzz_axis": "at 25° to its shortest bond (to S)"}, "Sn3": {"isomer_shift_mm_per_s": 3.35, "quadrupole_splitting_mm_per_s": 1.37, "Vzz_1e21_V_per_m2": -16.5, "asymmetry": 0.11, "Vzz_axis": "at 21° to its shortest bond (to S)"}}, "mean_isomer_shift_mm_per_s": 3.31}, "ground_state": {"method": "r²SCAN+rVV10", "program": "dft", "energy_above_hull_meV_per_atom": 39, "magnetic_order": "none"}, "notes_on_the_results": {"notes": ["By Löwdin's projections, Sn1's valence shell holds 1.82 s and 1.65 p electrons, of which the p orbital along the axis of Vzz holds 0.62 electrons, and the two across it 0.52 each on average; Sn2's valence shell holds 1.59 s and 1.91 p electrons, of which the p orbital along the axis of Vzz holds 0.77 electrons, and the two across it 0.57 each on average; Sn3's valence shell holds 1.77 s and 1.75 p electrons, of which the p orbital along the axis of Vzz holds 0.68 electrons, and the two across it 0.53 each on average. These counts move charge from anions to cations, so they compare only between sites with like neighbours, and to about 0.03 electron. In our tests such counts followed large changes of a gradient, but not always those of about 10%. In a few test crystals an s electron was worth about +3.6 mm/s of shift, and a p electron −0.4.", "The remaining notes are on the crystal's structure and ground state.", "The crystal's relaxation moved far from the starting structure.", "Another structure of this formula, one from OQMD in space group Pm too but with its atoms arranged differently, lies 6 meV per atom below the crystal."]}, "run_times": {"this_property": ["r²SCAN+rVV10 single point with electric field gradients (8 atoms, 210 k-points): 30 s on 4 vCPUs (AMD EPYC).", "r²SCAN+rVV10 single point (8 atoms, 210 k-points): 36 s on 4 vCPUs (AMD EPYC).", "Together these used 4.4 vCPU-minutes."]}}